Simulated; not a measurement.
{"formula": "Sr4MgFe2O6S2", "space_group": "P-4m2", "property": "orbital make-up of the electronic states", "method": {"name": "r²SCAN, with Löwdin's projections of the states", "program": "our DFT code", "known_error": "In our tests on 61 crystals, our DFT code and VASP agreed within 0.05 eV on a centre and 1 point on a share nine times in ten, but another choice of orbitals often changes a share by 10 to 60% of itself, and typically moves a centre by 0.1 eV, or by 0.3 for an early metal's d and 0.7 for a metal's p."}, "notes": ["Our DFT code projects the states on free atoms' orbitals, made orthogonal by Löwdin's method, and our own script averages over energy, so counts and shares are approximate.", "A shell's centre is the mean energy of the middle 80% of its filled states, over all its element's atoms, and its marks are the means around their 10% and 90% points. Its count includes its share of the bonds, so a formally empty shell has one too.", "What a shell has below the lowest energy that is counted, as in the 2s bands of N, O and F, is left out, so its count can be short.", "Energies are from the valence-band top, and states are counted down to −12 eV. A shell may have gaps between its marks, so its centre is a mean and needn't be a level. Weight in a distant band can pull a mark far out, and the centre too.", "The shares of the highest filled and the lowest empty state are means over any states that are degenerate with them. Those within 0.3 eV can differ, since a flatter band nearby can outweigh that state.", "The rest of the states lies in shells that aren't named, such as most elements' outer s, or in no orbital, as between the atoms. Most metals' empty p shells aren't projected on, so their neighbours' counts and shares take in part of that weight.", "The empty d shell of Sr is projected on for the shares, and not for the counts.", "The d shell of Sr is wide enough to take in part of the neighbours' states, so its weight in the filled states can be too high.", "The remaining notes are on the crystal's structure and ground state.", "r²SCAN can choose the wrong magnetic order, or give one to a crystal that really has none."], "caution": "The crystal's structure or ground state is in some doubt; see the notes after the results.", "structure": {"cell": {"a": 3.877, "c": 16.111}, "sites": [["Sr", "2g", 0, 0.5, 0.192], ["Sr", "2g", 0, 0.5, 0.4141], ["Mg", "1a", 0, 0, 0], ["Fe", "2g", 0, 0.5, 0.6849], ["O", "2e", 0, 0, 0.2932], ["O", "2f", 0.5, 0.5, 0.2942], ["O", "2g", 0, 0.5, 0.567], ["S", "2g", 0, 0.5, 0.9037]], "relaxed_in": "r²SCAN", "starting_structure": "a calculated one from the Materials Project"}, "values": {"filled_shells": {"Fe 3d": {"electrons_per_atom": 5.9, "centre_eV": -3.94, "lower_mark_eV": -5.6, "upper_mark_eV": -0.8}, "O 2p": {"electrons_per_atom": 5.2, "centre_eV": -2.85, "lower_mark_eV": -5.2, "upper_mark_eV": -1.1}, "S 3p": {"electrons_per_atom": 5.4, "centre_eV": -1.82, "lower_mark_eV": -3.3, "upper_mark_eV": -0.8}}, "shares_within_0.3_eV_of_the_valence_band_top_percent": {"O 2p": 47, "Fe 3d": 45, "S 3p": 2, "Sr 4d": 1, "the rest": 5}, "shares_within_0.3_eV_of_the_conduction_band_bottom_percent": {"Fe 3d": 82, "O 2p": 14, "Sr 4d": 3, "the rest": 2}, "shares_of_the_highest_filled_state_percent": {"O 2p": 54, "Fe 3d": 42, "S 3p": 1, "the rest": 3}, "shares_of_the_lowest_empty_state_percent": {"Fe 3d": 80, "O 2p": 14, "Sr 4d": 5, "the rest": 1}}, "ground_state": {"method": "r²SCAN", "program": "our DFT code", "energy_above_hull_meV_per_atom": 84, "magnetic_order": "antiferromagnetic"}, "notes_on_the_results": {"notes": ["The remaining notes are on the crystal's structure and ground state.", "Learned potentials relaxed some other structures of this formula and put them higher, and DFT didn't calculate them, so one may still be lower.", "Without a U, the gap in r²SCAN of a compound with moments on an open d shell can be several times too narrow."]}, "run_times": {"this_property": ["Our DFT code, r²SCAN single point with density of states, 2 runs (30 atoms, 75 k-points, 400-point k-mesh for the density of states, spin-polarised): 4.3 to 5.2 min each on 16 vCPUs (AMD EPYC).", "Of these, the runs added for the analysis of the shells (methods run: r²SCAN) used 83 vCPU-minutes.", "Of these, the runs added for the analysis of the band edges (methods run: r²SCAN) used 69 vCPU-minutes.", "A calculation may also rest on runs that weren't added for it."]}}